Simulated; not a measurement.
{"formula": "NaMn(SeO4)2", "space_group": "C2/m", "property": "magnetic ground state among collinear orders", "method": {"name": "r²SCAN", "program": "dft", "known_error": "On insulators without a U in our tests, it told rightly whether a magnet has a net moment or is an antiferromagnet in 124 of 135, missed measured ordered moments by 0.4 μB on average, and gave an order to 9 of 22 that really have none. Its competing phases and elements may have used any of our builds. Put on one zero, their energies agreed within 0.13 meV per atom in nine of ten, but about one magnetic run in fifty ended in another state."}, "notes": ["The moments are spins alone, and a site's is that within a sphere whose radius is about 0.4 of its atom's shortest bond."], "caution": "Some of these results are doubtful; see the notes after them.", "values": {"magnetic_order": "antiferromagnetic", "kind_of_order_is_decided_in_this_method": true, "net_moment_μB_per_formula_unit": 0.0, "site_moments_μB": {"Mn": [3.24, -3.24]}, "list_of_orders": [{"order": "the ground state's order (spins opposed in half of the Mn–Mn pairs at 4.85 Å and none at 7.17 Å)", "energy_meV_per_magnetic_atom": -10.6}, {"order": "spins opposed in half of the Mn–Mn pairs at 4.85 Å and all at 7.17 Å", "energy_meV_per_magnetic_atom": -10.6}, {"order": "spins opposed in all of the Mn–Mn pairs at 4.85 Å and none at 7.17 Å", "energy_meV_per_magnetic_atom": -0.4}, {"order": "spins opposed in all of the Mn–Mn pairs at 4.85 Å and all at 7.17 Å", "energy_meV_per_magnetic_atom": -0.4}, {"order": "parallel spins", "energy_meV_per_magnetic_atom": 0}]}, "structure": {"cell": {"a": 7.973, "b": 5.529, "c": 7.171, "beta": 94.07}, "sites": [["Na", "2a", 0, 0, 0], ["Mn", "2c", 0, 0, 0.5], ["Se", "4i", 0.3683, 0, 0.7292], ["O", "4i", 0.2345, 0, 0.5375], ["O", "4i", 0.2853, 0, 0.9267], ["O", "8j", 0.0137, 0.2556, 0.2893]], "relaxed_in": "r²SCAN", "starting_structure": "a calculated one, made by putting other elements into a structure from the Materials Project or the Crystallography Open Database and relaxing it with the learned potential PET-OMat"}, "ground_state": {"method": "r²SCAN", "program": "dft", "energy_above_hull_meV_per_atom": 54}, "notes_on_the_results": {"notes": ["By their coarse meshes of k-points, the list's energies can be several meV off.", "Spins are opposed in half of the Mn–Mn pairs at 4.85 Å and in all at 5.53 Å. The spins form alternating (110) layers, 4.5 Å apart.", "This is the lowest state found from six collinear starts. The list's distances and energies, per Mn, are from rougher runs with fewer k-points, on the structure relaxed from parallel spins. With the full k-points, and relaxed only where that promised a gain, this state lies 10.6 meV per Mn below parallel spins. Relaxing this order promised next to no gain, so its structure is the one to which the parallel start relaxed. The list leaves out further states, from 0.0 up.", "Without a U, the gap in r²SCAN of a compound with moments on an open d shell can be several times too narrow."]}}